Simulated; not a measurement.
{"formula": "Ba2Pt2Ge", "space_group": "C2/c", "property": "relaxed structure and formation energy", "method": {"name": "r²SCAN", "program": "our DFT code", "known_error": "On alloys and other crystals with few anions or none in our tests, it missed measured formation enthalpies by 0.05 eV per atom and volumes by 1.5% on average. Its competing phases and elements may have used any of our builds. Put on one zero, their energies agreed within 0.13 meV per atom in nine of ten, but about one magnetic run in fifty ended in another state."}, "notes": ["A learned potential took the relaxation's first steps, and DFT finished it. No distortion of lower symmetry was looked for, except any that an order of spins or orbitals brings, so the crystal may be unstable against one.", "The values with spin–orbit coupling rest on a further run, with no atom moved. All the others leave it out. In our tests on six compounds, our DFT code and VASP differed by 0.01 eV per atom on average in the coupling's effect on the formation energy.", "The hull is built from a list of measured and predicted phases of these elements, in the same method. Most of those were relaxed by a learned potential and then loosely by DFT, which in a few left the potential's cell as it was.", "In our tests the cohesive energies of 22 transition metals missed by 0.4 eV per atom on average, and a compound carries its elements' errors in proportion.", "The states at the Fermi level are averaged over about 0.1 eV.", "The formation energy is relative to bcc Ba, fcc Pt and diamond Ge.", "Our list of phases has no other structure of this formula, so none was compared."], "values": {"formation_energy_eV_per_atom": -0.834, "energy_above_hull_meV_per_atom": 136, "cohesive_energy_eV_per_atom": 4.7, "band_gap_eV": 0.0, "states_at_fermi_level_per_eV_per_atom": 0.44, "unenhanced_sommerfeld_coefficient_mJ_per_K2_per_mol_of_atoms": 1.05, "density_g_per_cm3": 9.51, "volume_Å3_per_atom": 25.75, "magnetic_order": "none", "formation_energy_with_spin_orbit_eV_per_atom": -0.804, "band_gap_with_spin_orbit_eV": 0.0, "states_at_fermi_level_with_spin_orbit_per_eV_per_atom": 0.39, "dimensions_of_bonding": 3, "is_polar": false, "nearest_neighbours_Å": {"Pt–Ge": 2.61, "Ba–Pt": 3.2}, "neighbours": {"Ba": "6 Pt at 3.20 to 3.40 Å, 4 Ge at 3.44 to 3.80 Å and 5 Ba at 3.79 to 3.88 Å", "Pt": "2 Ge at 2.61 and 2.66 Å (112° apart), 2 Pt at 2.94 and 2.98 Å and 6 Ba at 3.20 to 3.40 Å", "Ge": "4 Pt (2 at 2.61 and 2 at 2.66 Å) and 8 Ba at 3.44 to 3.80 Å [icosahedron]"}, "lowest_mixture_of_other_formulas": [{"formula": "BaPtGe", "space_group": "P2_13", "share_of_atoms": 0.6, "formation_energy_eV_per_atom": -1.021, "structure_is_from": "the Materials Project"}, {"formula": "BaPt", "space_group": "P6_3/mmc", "share_of_atoms": 0.4, "formation_energy_eV_per_atom": -0.893, "structure_is_from": "the Materials Project"}], "energy_above_that_mixture_meV_per_atom": 136}, "structure": {"cell": {"a": 10.076, "b": 6.209, "c": 8.414, "beta": 101.97}, "sites": [["Ba", "8f", 0.1517, 0.1262, 0.1495], ["Pt", "8f", 0.1236, 0.3746, 0.5005], ["Ge", "4e", 0, 0.598, 0.25]], "relaxed_in": "r²SCAN", "before_relaxation": {"source": "a calculated one from the Alexandria database", "space_group": "C2/c", "cell": {"a": 10.156, "b": 6.268, "c": 8.534, "beta": 101.73}, "sites": [["Ba", "8f", 0.1528, 0.1233, 0.1517], ["Pt", "8f", 0.1229, 0.3741, 0.5017], ["Ge", "4e", 0, 0.5948, 0.25]]}}, "notes_on_the_results": {"notes": ["The relaxed crystal is itself among the listed phases, one built by analogy with a form of Ca₂Pt₂Ge.", "No lower state came from starting with parallel spins."]}, "run_times": {"relaxation_and_ground_state": ["The learned potential PET-MAD, first guess at the structure, which DFT may not use (10 atoms): 12 s on 4 vCPUs (AMD EPYC).", "Our DFT code, r²SCAN single point, 2 runs (10 atoms): 16 s (147 k-points, light settings) and 18 s (48 k-points, spin-polarised) on 4 vCPUs (Intel Xeon).", "Our DFT code, r²SCAN single point, 3 runs (10 atoms): from 10 s (147 k-points, spin-polarised, light settings) to 22 s (384 k-points) on 16 vCPUs (Intel Xeon), summing to 43 s.", "Our DFT code, r²SCAN relaxation (10 atoms, 180 k-points, 5 steps): 19 s on 16 vCPUs (Intel Xeon).", "Our DFT code, r²SCAN single point with band energies (10 atoms, 192 k-points, bands at 268 k-points): 16 s on 16 vCPUs (AMD EPYC).", "Our DFT code, r²SCAN single point with density of states (10 atoms, 75 k-points, 600-point k-mesh for the density of states): 18 s on 16 vCPUs (Intel Xeon).", "Our DFT code, r²SCAN+SOC single point with density of states (10 atoms, 75 k-points, 600-point k-mesh for the density of states): 54 s on 16 vCPUs (Intel Xeon).", "Together these used 43 vCPU-minutes."]}}